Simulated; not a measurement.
{"formula": "Co3TeO8", "space_group": "P6_3mc", "property": "Bader charges", "method": {"name": "r²SCAN+U (U = 2.3 eV on Co), with Bader's analysis of the density", "program": "our DFT code", "known_error": "In our tests on over 100 crystals, our DFT code's and VASP's mean charges of an element differed by 0.01 e in the median, and by about 0.3 e at most, in perchlorates, where our DFT code's match a calculation with all the electrons."}, "notes": ["Sites are numbered by element in the order of the structure's list, and are given only where an element's atoms differ by 0.05 e or more.", "A Bader charge is not an oxidation state: in a salt it's usually smaller, and in an alloy it also counts how the atoms share the space.", "Our own script averages the atoms' charges, and gives any maximum of the density on a bond between two like atoms of a non-metal or metalloid to those atoms.", "The values leave out spin–orbit coupling.", "The remaining notes are on the crystal's structure and ground state.", "r²SCAN+U can choose the wrong magnetic order, or give one to a crystal that really has none."], "caution": "The crystal's structure or ground state is in some doubt; see the notes after the results.", "structure": {"cell": {"a": 5.641, "c": 8.897}, "sites": [["Co", "6c", 0.1702, 0.8298, 0], ["Te", "2b", "1/3", "2/3", 0.2766], ["O", "2a", 0, 0, 0.0889], ["O", "2b", "1/3", "2/3", 0.896], ["O", "6c", 0.1628, 0.8372, 0.3804], ["O", "6c", 0.4833, 0.5167, 0.1238]], "relaxed_in": "r²SCAN+U (U = 2.3 eV on Co)", "starting_structure": "a calculated one from the Alexandria database"}, "values": {"mean_charges_e": {"Co": 1.57, "Te": 3.35, "O": -1.01}, "charges_of_unlike_sites_e": {"O1": -0.8, "O2": -0.91, "O3": -1.11, "O4": -1.0}, "mean_basin_volumes_Å3": {"Co": 7.0, "Te": 9.0, "O": 11.6}}, "ground_state": {"method": "r²SCAN+U", "program": "our DFT code", "energy_above_hull_meV_per_atom": 88, "magnetic_order": "ferromagnetic", "kind_of_order_is_decided_in_this_method": false}, "notes_on_the_results": {"notes": ["The remaining notes are on the crystal's structure and ground state.", "Learned potentials relaxed some other structures of this formula and put them higher, and DFT didn't calculate them, so one may still be lower.", "The magnetic order is undecided, since the lowest states are too close to rank with confidence.", "Where the moments lie on non-metals, the gap in r²SCAN+U can be far narrower than a hybrid functional's."]}, "run_times": {"this_property": ["Our DFT code, r²SCAN+U single point with Bader charges (24 atoms, 294 k-points, spin-polarised): 60 s on 16 vCPUs (AMD EPYC)."]}}